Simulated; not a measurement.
{"formula": "YCrSeO6", "space_group": "P-31c", "property": "effective masses", "method": {"name": "r²SCAN+U without spin–orbit coupling or phonons, as the bare bands' conductivity masses, averaged over each edge's carriers at 300 K", "program": "The DFT code and BoltzTraP2 26.3.1", "known_error": "We have no test on magnets or on bands as narrow as its holes', whose masses depend strongly on the functional and the U, and whose real carriers often hop as small polarons."}, "notes": ["A carrier's mass is the harmonic mean over directions.", "The distance to the next band is the least at one k-point, among the states within 0.1 eV of the edge.", "The masses are averaged over magnetic domains.", "The moments are held in their order, which a real crystal may have lost at 300 K. Another order, even of nearly the same energy, can halve or double a heavy mass.", "These masses can depend strongly on the U, and with the same U two codes differed by a quarter in one of our tests. Real carriers in such a crystal may hop as small polarons, which are left out.", "The remaining notes are on the crystal's structure and ground state.", "In our tests on oxides, the gap in r²SCAN with a U missed measured ones by 0.5 eV on average, and was about as often too wide as too narrow.", "r²SCAN+U can choose the wrong magnetic order, or give one to a crystal that really has none."], "values": {"electron_mass_mₑ": 1.8, "electron_masses_by_direction_mₑ": {"in the ab plane": 2.2, "along c": 1.4}, "electron_density_of_states_mass_mₑ": 3.1, "effective_density_of_conduction_states_at_300_K_per_cm3": 1.4e+20, "distance_to_the_next_conduction_band_of_its_spin_eV": 0.0, "hole_mass_mₑ": 5.0, "hole_masses_by_direction_mₑ": {"in the ab plane": 4.2, "along c": 8.1}, "hole_density_of_states_mass_mₑ": 5.6, "effective_density_of_valence_states_at_300_K_per_cm3": 3.4e+20, "distance_to_the_next_valence_band_of_its_spin_eV": 0.0}, "structure": {"cell": {"a": 4.969, "c": 9.638}, "sites": [["Y", "2b", 0, 0, 0], ["Cr", "2c", "1/3", "2/3", 0.25], ["Se", "2d", "2/3", "1/3", 0.25], ["O", "12i", 0.0249, 0.3788, 0.6437]], "relaxed_in": "r²SCAN+U (U = 1 eV on Cr)", "starting_structure": "a calculated one from the Open Quantum Materials Database"}, "ground_state": {"method": "r²SCAN+U", "program": "dft", "energy_above_hull_meV_per_atom": 39, "magnetic_order": "antiferromagnetic"}, "notes_on_the_results": {"notes": ["The magnetic cell is twice as large as the crystal's primitive cell. That folds the bands, so the next band can be the same one, brought from another wavevector."]}, "run_times": {"this_property": ["r²SCAN+U single point with band energies, 5 runs (36 atoms, 128 k-points, spin-polarised): from 79 s (bands at 48 k-points) to 3.8 min (bands at 320 k-points) on 16 vCPUs (AMD EPYC), summing to 11 min.", "BoltzTraP2, band interpolation and Boltzmann transport (36 atoms, 20 bands, 554 irreducible k-points): 8 s on 4 vCPUs (Intel Xeon).", "Together these used 2.9 vCPU-hours."]}}